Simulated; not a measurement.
{"formula": "La6CoIn2C", "space_group": "R-3", "property": "relaxed structure and formation energy", "method": {"name": "r²SCAN", "program": "dft", "known_error": "On alloys and other crystals with few anions or none in our tests, it missed measured formation enthalpies by 0.05 eV per atom and volumes by 1.5% on average. Its competing phases and elements may have used any of our builds. Put on one zero, their energies agreed within 0.13 meV per atom in nine of ten, but about one magnetic run in fifty ended in another state."}, "notes": ["A learned potential took the relaxation's first steps, and DFT finished it. No distortion of lower symmetry was looked for, except any that an order of spins or orbitals brings, so the crystal may be unstable against one.", "The hull is built from a list of measured and predicted phases of these elements, in the same method. Most of those were relaxed by a learned potential and then loosely by DFT, which in a few left the potential's cell as it was.", "In our tests the cohesive energies of 22 transition metals missed by 0.4 eV per atom on average, and a compound carries its elements' errors in proportion.", "The states at the Fermi level are averaged over about 0.1 eV.", "Our list of phases has no other structure of this formula, so none was compared.", "r²SCAN puts the magnetic metals Cr, Fe and Co too low in energy beside many of their compounds, so one that has been made can seem unstable, most of all where that element is among its competing phases. In our tests, the formation energies of CoSb, Co₂P, Zr₂Co, HfCo₂, FeGe, FeSi and Cr₃Si lay about 0.1 to 0.2 eV per atom above measured ones, but those of Pt's alloys with Cr or Fe (CrPt₃, FePt, FePt₃ and Fe₃Pt) lay about as far below."], "structure": {"cell": {"a": 7.517, "c": 18.204}, "sites": [["La", "18f", 0.0082, 0.4564, 0.2479], ["Co", "3a", 0, 0, 0], ["In", "6c", 0, 0, 0.2513], ["C", "3b", 0, 0, 0.5]], "relaxed_in": "r²SCAN", "before_relaxation": {"source": "a calculated one from the Alexandria database", "space_group": "P-1", "cell": {"a": 7.462, "b": 7.478, "c": 7.487, "alpha": 60.26, "beta": 60.79, "gamma": 60.37}, "sites": [["La", "2i", 0.2158, 0.2993, 0.7204], ["La", "2i", 0.2428, 0.7776, 0.7083], ["La", "2i", 0.3117, 0.7513, 0.202], ["Co", "1a", 0, 0, 0], ["In", "2i", 0.2515, 0.2493, 0.2528], ["C", "1h", 0.5, 0.5, 0.5]]}}, "values": {"formation_energy_eV_per_atom": -0.336, "energy_above_hull_meV_per_atom": 83, "cohesive_energy_eV_per_atom": 4.41, "band_gap_eV": 0.0, "states_at_fermi_level_per_eV_per_atom": 0.71, "unenhanced_sommerfeld_coefficient_mJ_per_K2_per_mol_of_atoms": 1.67, "density_g_per_cm3": 6.34, "volume_Å3_per_atom": 29.7, "magnetic_order": "none", "dimensions_of_bonding": 3, "is_polar": false, "nearest_neighbours_Å": {"La–C": 2.61, "La–Co": 2.74, "La–In": 3.4}, "neighbours": {"La": "1 C at 2.61 Å, 1 Co at 2.74 Å (C–La–Co 165°), 4 In at 3.40 to 4.12 Å and 8 La at 3.66 to 3.90 Å", "Co": "6 La at 2.74 Å [octahedron]", "In": "12 La at 3.40 to 4.12 Å", "C": "6 La at 2.61 Å [CLa₆ octahedron]"}, "lowest_mixture_of_other_formulas": [{"formula": "La9In3C2", "space_group": "P-3m1", "share_of_atoms": 0.7, "formation_energy_eV_per_atom": -0.479, "structure_is_from": "Alexandria"}, {"formula": "La8CoIn3", "space_group": "P6_3mc", "share_of_atoms": 0.2, "formation_energy_eV_per_atom": -0.41, "structure_is_by_analogy": true}, {"formula": "LaCo3", "space_group": "R-3m", "share_of_atoms": 0.053, "formation_energy_eV_per_atom": -0.036, "structure_is_from": "Alexandria"}, {"formula": "LaCo13", "space_group": "Fm-3c", "share_of_atoms": 0.047, "formation_energy_eV_per_atom": -0.012, "structure_is_from": "the Materials Project"}], "energy_above_that_mixture_meV_per_atom": 83}, "notes_on_the_results": {"notes": ["The crystal's relaxation began in space group P-1 with 10 atoms in the primitive cell, and ended within 0.03 Å of the higher symmetry of space group R-3.", "The formation energy is relative to double hcp La, ferromagnetic fcc Co (lower in r²SCAN than its usual form), tetragonal In and graphite.", "No lower state came from starting with parallel spins."]}, "run_times": {"relaxation_and_ground_state": ["The learned potential PET-OMat, first guess at the structure, which DFT may not use (10 atoms): 9 s on 4 vCPUs (AMD EPYC).", "r²SCAN single point (10 atoms, 3×3×3 k-mesh, spin-polarised): 31 s on 4 vCPUs (AMD EPYC).", "r²SCAN single point, 3 runs (10 atoms, 5×5×5 k-mesh, light settings): from 12 s to 23 s (spin-polarised) on 16 vCPUs (AMD EPYC), summing to 56 s.", "r²SCAN relaxation, 2 runs (10 atoms): 31 s (7×7×7 k-mesh, 2 steps) and 41 s (5×5×5 k-mesh, 9 steps) on 16 vCPUs (AMD EPYC).", "r²SCAN single point with band energies (10 atoms, 210 k-points, bands at 421 k-points): 40 s on 16 vCPUs (AMD EPYC).", "Together these used 47 vCPU-minutes."]}}